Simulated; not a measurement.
{"formula": "CaPd9Sn2", "space_group": "P4/mmm", "property": "relaxed structure and formation energy", "method": {"name": "r²SCAN", "program": "dft", "known_error": "On alloys and other crystals with few anions or none in our tests, it missed measured formation enthalpies by 0.05 eV per atom and volumes by 1.5% on average. Its competing phases and elements may have used any of our builds. Put on one zero, their energies agreed within 0.13 meV per atom in nine of ten, but about one magnetic run in fifty ended in another state."}, "notes": ["A learned potential took the relaxation's first steps, and DFT finished it. No distortion of lower symmetry was looked for, except any that an order of spins or orbitals brings, so the crystal may be unstable against one.", "The values with spin–orbit coupling rest on a further run, with no atom moved. All the others leave it out.", "The hull is built from a list of measured and predicted phases of these elements, in the same method. Most of those were relaxed by a learned potential and then loosely by DFT, which in a few left the potential's cell as it was.", "In our tests the cohesive energies of 22 transition metals missed by 0.4 eV per atom on average, and a compound carries its elements' errors in proportion.", "The states at the Fermi level are averaged over about 0.1 eV.", "A label such as Pd1 counts that element's sites, in the structure's order.", "The formation energy is relative to fcc Ca, fcc Pd (ferromagnetic in r²SCAN, unlike the real metal; the moments lower that metal by about 10 meV per Pd atom) and grey Sn.", "Our list of phases has no other structure of this formula, so none was compared.", "r²SCAN puts grey tin, the reference for Sn, about 0.1 eV per atom too far below white tin, the metal (against the real difference in Mehl et al., arXiv:2010.07168). So a metal's formation energy can be about 0.1 eV too high for each Sn atom, as our fit to measured intermetallics also finds, with a wide scatter. That changes its energy above the hull only where elemental Sn is a competing phase."], "values": {"formation_energy_eV_per_atom": -0.502, "energy_above_hull_meV_per_atom": 21, "cohesive_energy_eV_per_atom": 4.29, "band_gap_eV": 0.0, "states_at_fermi_level_per_eV_per_atom": 0.46, "unenhanced_sommerfeld_coefficient_mJ_per_K2_per_mol_of_atoms": 1.09, "density_g_per_cm3": 10.43, "volume_Å3_per_atom": 16.4, "magnetic_order": "none", "formation_energy_with_spin_orbit_eV_per_atom": -0.497, "band_gap_with_spin_orbit_eV": 0.0, "states_at_fermi_level_with_spin_orbit_per_eV_per_atom": 0.48, "dimensions_of_bonding": 3, "is_polar": false, "nearest_neighbours_Å": {"Pd–Sn": 2.78, "Pd–Pd": 2.8, "Ca–Pd": 2.86}, "neighbours": {"Ca": "12 Pd (4 at 2.86 and 8 at 2.93 Å) [cuboctahedron]", "Pd1": "4 Ca at 2.86 Å and 8 Pd at 2.93 Å [cuboctahedron]", "Pd2": "8 Pd (4 at 2.82 and 4 at 2.86 Å) and 4 Sn at 2.83 Å [cuboctahedron]", "Pd3": "8 Pd (4 at 2.80 and 4 at 2.82 Å) and 4 Sn at 2.86 Å [cuboctahedron]", "Pd4": "2 Sn at 2.78 Å, 8 Pd (2 at 2.80, 4 at 2.86 and 2 at 2.93 Å) and 2 Ca at 2.93 Å", "Sn": "12 Pd (4 at 2.78, 4 at 2.83 and 4 at 2.86 Å) [cuboctahedron]"}, "shortest_distances_of_other_pairs_Å": {"Sn–Sn": 3.96}, "lowest_mixture_of_other_formulas": [{"formula": "Pd3Sn", "space_group": "Pm-3m", "share_of_atoms": 0.667, "formation_energy_eV_per_atom": -0.5, "structure_is_from": "the Materials Project"}, {"formula": "CaPd3", "space_group": "R-3m", "share_of_atoms": 0.333, "formation_energy_eV_per_atom": -0.571, "structure_is_by_analogy": true}], "energy_above_that_mixture_meV_per_atom": 21}, "structure": {"cell": {"a": 4.05, "c": 11.997}, "sites": [["Ca", "1a", 0, 0, 0], ["Pd", "1c", 0.5, 0.5, 0], ["Pd", "2e", 0, 0.5, 0.5], ["Pd", "2h", 0.5, 0.5, 0.337], ["Pd", "4i", 0, 0.5, 0.1763], ["Sn", "2g", 0, 0, 0.3351]], "relaxed_in": "r²SCAN", "before_relaxation": {"source": "a calculated one from the Alexandria database", "space_group": "P4/mmm", "cell": {"a": 4.078, "c": 12.153}, "sites": [["Ca", "1a", 0, 0, 0], ["Pd", "1c", 0.5, 0.5, 0], ["Pd", "2e", 0, 0.5, 0.5], ["Pd", "2h", 0.5, 0.5, 0.3375], ["Pd", "4i", 0, 0.5, 0.1757], ["Sn", "2g", 0, 0, 0.3351]]}}, "notes_on_the_results": {"notes": ["The relaxed crystal is itself among the listed phases, one from Alexandria.", "No lower state came from starting with parallel spins."]}, "run_times": {"relaxation_and_ground_state": ["The learned potential PET-MAD, first guess at the structure, which DFT may not use (12 atoms): 15 s on 4 vCPUs (AMD EPYC).", "r²SCAN single point, 5 runs (12 atoms): from 10 s (144 k-points, light settings) to 29 s (432 k-points) on 4 vCPUs (AMD EPYC), summing to 90 s.", "r²SCAN relaxation (12 atoms, 243 k-points, 4 steps): 9 s on 16 vCPUs (AMD EPYC).", "r²SCAN single point with band energies (12 atoms, 256 k-points, bands at 115 k-points): 10 s on 16 vCPUs (AMD EPYC).", "r²SCAN single point with density of states (12 atoms, 147 k-points, 1,176-point k-mesh for the density of states): 12 s on 16 vCPUs (AMD EPYC).", "r²SCAN+SOC single point with density of states (12 atoms, 147 k-points, 1,176-point k-mesh for the density of states): 35 s on 16 vCPUs (AMD EPYC).", "Together these used 25 vCPU-minutes."]}}